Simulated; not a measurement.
{"formula": "Cs2MoCl6", "space_group": "Fm-3m", "property": "phonon spectrum", "method": {"name": "harmonic phonons by finite displacements in r²SCAN+U+rVV10", "program": "The DFT code for the forces and phonopy 4.13 for the interpolation, with our own scripts for the force constants and sums", "known_error": "In our tests of r²SCAN on magnetic insulators, mostly with a U, the highest optical frequency at Γ, without any longitudinal shift, was typically 1% from the measured one and at worst 35% (17 crystals), and the entropy, which lacks the spins' part, up to 22% too low (4)."}, "notes": ["The force constants are from frozen waves at 4 distinct wavevectors, on a superlattice that is at least 14 Å across.", "Its magnetic state has less symmetry than its space group, as has any distortion that comes with it, which can split modes, and where it makes two kinds of one named point, the softer is listed.", "The LO–TO splitting is from Born charges and ε∞ found by perturbation theory with PBEsol+U, on the crystal as relaxed in PBEsol+U, with a U of 4.38 eV on Mo, so the longitudinal modes and the highest frequency are less sure than the rest.", "The optical frequencies at Γ are without the shift of the longitudinal modes.", "The sums over the modes are given whether or not the crystal survives to each temperature, and leave out anharmonicity, thermal expansion and the spins' part.", "An instability between the calculated wavevectors could be missed, as could a weak one to a uniform strain.", "The Debye temperature is that of a Debye spectrum with the same mean frequency, and can lie far from the usual one, which rests on the sound waves.", "The dispersion's lines are in the reciprocal axes of the conventional cell, and run from Γ up to the wave that doubles the primitive cell. A point with * is interpolated, which is least sure for the lowest branches, and can make a real mode imaginary. At ζ = 0 the longitudinal modes have their shift for that direction. The moments make some equivalent directions unlike. Each line is only one of those, and its indices don't say which.", "The remaining notes are on the crystal's structure and ground state.", "r²SCAN+U+rVV10 can choose the wrong magnetic order, or give one to a crystal that really has none."], "caution": "Some of these results are doubtful; see the notes after them.", "values": {"has_imaginary_modes": false, "highest_frequency_cm-1": 348, "optical_frequencies_at_gamma_cm-1": [56, 56, 57, 72, 72, 74, 74, 74, 75, 117, 117, 138, 167, 167, 167, 169, 175, 175, 226, 226, 313, 318, 318, 325], "highest_longitudinal_frequency_at_gamma_cm-1": 345, "frequencies_at_zone_boundary_cm-1": {"L": [30, 30, 45, 45, 58, 67, 70, 72, 72, 81, 85, 85, 120, 120, 135, 162, 162, 169, 173, 173, 174, 229, 229, 307, 307, 322, 344], "X": [44, 45, 48, 49, 56, 65, 68, 72, 72, 75, 92, 92, 121, 121, 140, 155, 163, 167, 171, 174, 176, 194, 263, 314, 316, 321, 323]}, "dispersion_cm-1": {"(ζ, 0, 0)": {"ζ = 0": [0, 0, 0, 56, 56, 57, 72, 72, 74, 74, 75, 86, 117, 118, 138, 167, 167, 169, 169, 175, 179, 226, 226, 314, 318, 325, 344], "ζ = 1/2*": [27, 28, 40, 54, 55, 57, 71, 71, 74, 79, 83, 85, 119, 119, 139, 162, 166, 168, 170, 175, 178, 210, 246, 314, 317, 323, 333], "ζ = 1": [44, 45, 48, 49, 56, 65, 68, 72, 72, 75, 92, 92, 121, 121, 140, 155, 163, 167, 171, 174, 176, 194, 263, 314, 316, 321, 323]}, "(ζ, ζ, 0)": {"ζ = 0": [0, 0, 0, 56, 56, 57, 72, 72, 74, 74, 74, 86, 117, 117, 138, 167, 167, 169, 170, 175, 178, 226, 226, 316, 318, 325, 342], "ζ = 1/2*": [23, 40, 50, 51, 52, 60, 68, 73, 75, 82, 85, 86, 118, 122, 138, 163, 164, 167, 170, 172, 177, 227, 229, 307, 317, 322, 337], "ζ = 1": [44, 45, 48, 49, 56, 65, 68, 72, 72, 75, 92, 92, 121, 121, 140, 155, 163, 167, 171, 174, 176, 194, 263, 314, 316, 321, 323]}, "(ζ, ζ, ζ)": {"ζ = 0": [0, 0, 0, 56, 56, 57, 72, 72, 74, 74, 74, 86, 117, 117, 138, 167, 167, 169, 174, 175, 175, 226, 226, 318, 318, 325, 340], "ζ = 1/4*": [17, 17, 42, 53, 53, 57, 71, 71, 78, 81, 81, 81, 119, 119, 137, 165, 165, 169, 174, 174, 174, 228, 228, 313, 313, 323, 342], "ζ = 1/2": [30, 30, 45, 45, 58, 67, 70, 72, 72, 81, 85, 85, 120, 120, 135, 162, 162, 169, 173, 173, 174, 229, 229, 307, 307, 322, 344]}}, "density_of_states": {"bin_width_cm-1": 20, "percent_of_modes": [1, 5, 14, 15, 9, 4, 6, 3, 21, 0, 2, 4, 1, 0, 0, 7, 6, 1]}, "mean_frequency_cm-1": 144, "mean_frequency_by_element_cm-1": {"Cs": 58, "Mo": 188, "Cl": 165}, "debye_temperature_of_the_mean_frequency_K": 276, "widest_gap_cm-1": 40, "branch_groups": [{"branches": 12, "range_cm-1": [0, 92], "kinetic_energy_percent": {"Cs": 49, "Cl": 41}}, {"branches": 2, "range_cm-1": [115, 124], "kinetic_energy_percent": {"Cl": 98}}, {"branches": 1, "range_cm-1": [135, 141], "kinetic_energy_percent": {"Cl": 99}}, {"branches": 6, "range_cm-1": [155, 180], "kinetic_energy_percent": {"Cl": 90}}, {"branches": 2, "range_cm-1": [194, 263], "kinetic_energy_percent": {"Cl": 99}}, {"branches": 4, "range_cm-1": [303, 348], "kinetic_energy_percent": {"Cl": 69, "Mo": 31}}], "zero_point_energy_meV_per_atom": 26.7, "vibrational_free_energy_meV_per_atom": {"50 K": 25, "100 K": 19, "200 K": -7, "298 K": -43, "600 K": -199, "1000 K": -464}, "vibrational_entropy_J_per_K_mol_atoms": {"50 K": 7.3, "100 K": 17.1, "200 K": 31.1, "298 K": 40.3, "600 K": 57.3, "1000 K": 69.9}, "isochoric_heat_capacity_J_per_K_mol_atoms": {"50 K": 10.7, "100 K": 17.5, "200 K": 22.3, "298 K": 23.6, "600 K": 24.6, "1000 K": 24.8}, "isochoric_specific_heat_at_298_K_J_per_g_K": 0.37, "mean_on_site_force_constant_N_per_m": {"Cs": 29, "Mo": 280, "Cl": 71}, "rms_displacement_along_one_axis_at_298_K_Å": {"Cs": 0.162, "Mo": 0.137, "Cl": 0.161}, "rms_displacement_along_one_axis_at_0_K_Å": {"Cs": 0.05, "Mo": 0.043, "Cl": 0.064}}, "structure": {"cell": {"a": 10.196}, "sites": [["Cs", "8c", 0.25, 0.25, 0.25], ["Mo", "4a", 0, 0, 0], ["Cl", "24e", 0.2356, 0, 0]], "relaxed_in": "r²SCAN+U+rVV10 (U = 2.7 eV on Mo)", "starting_structure": "a measured one from the Crystallography Open Database"}, "ground_state": {"method": "r²SCAN+U+rVV10", "program": "dft", "energy_above_hull_meV_per_atom": 0, "magnetic_order": "ferromagnetic", "kind_of_order_is_decided_in_this_method": false}, "notes_on_the_results": {"notes": ["The zone's boundary is listed only where a wave doubles the cell. The softest mode there has 46% of its kinetic energy on Cs, 34% on Cl and 19% on Mo, and moves the atoms mostly across the wavevector.", "The forces are those of its calculated ferromagnetic order at 0 K.", "Its d or f orbitals are ordered, and how its modes split depends on which of their states the search found.", "The remaining notes are on the crystal's structure and ground state.", "The magnetic order is undecided, since the lowest states are too close to rank with confidence. The spins lie 7.2 Å or more apart and hardly couple, so they would be paramagnetic at all but the lowest temperatures.", "The gap depends on the order: in r²SCAN+U+rVV10 and on the same k-points, another state, with opposed spins and no net moment, has a gap that is 0.14 eV wider.", "The gap in r²SCAN+U+rVV10 may be too narrow, but a U on Mo or W can also open a gap in a crystal that is really a metal."]}, "run_times": {"this_property": ["r²SCAN+U+rVV10 single point (9 atoms, 128 k-points, spin-polarised): 18 s on 4 vCPUs (AMD EPYC).", "r²SCAN+U+rVV10 single point, 30 runs (spin-polarised): from 26 s (9 atoms, 128 k-points) to 71 s (18 atoms, 64 k-points) on 16 vCPUs (AMD EPYC), summing to 25 min.", "PBEsol+U single point, 4 runs (9 atoms, spin-polarised): from 6 s (3×3×3 k-mesh, light settings) to 11 s (50 k-points) on 4 vCPUs (AMD EPYC), summing to 32 s.", "PBEsol+U search for the lowest filling of the orbitals, 2 runs (9 atoms, 2×2×2 k-mesh, spin-polarised, light settings): 4 to 39 s each on 4 vCPUs (AMD EPYC).", "PBEsol+U relaxation (9 atoms, 50 k-points, spin-polarised, 6 steps): 16 s on 4 vCPUs (AMD EPYC).", "PBEsol+U relaxation (9 atoms, 5×5×5 k-mesh, spin-polarised, 2 steps): 9 s on 16 vCPUs (AMD EPYC).", "PBEsol+U single point with band energies, 2 runs (9 atoms, 5×5×5 k-mesh, spin-polarised): 16 s (bands at 19 k-points) and 18 s (bands at 33 k-points) on 4 vCPUs (AMD EPYC).", "PBEsol+U DFPT permittivity and Born charges with their ground state (9 atoms, 108 k-points, further k-points of its own for the field's response, spin-polarised): 42 s on 16 vCPUs (AMD EPYC).", "phonopy, phonon spectrum and thermal properties from given force constants (9 atoms): 2 s on 4 vCPUs (Intel Xeon).", "phonopy, phonon density of states from given force constants (9 atoms): 2 s on 4 vCPUs (Intel Xeon).", "phonopy, phonon dispersion from given force constants (9 atoms): 1 s on 4 vCPUs (Intel Xeon).", "Together these used 7.0 vCPU-hours."]}}